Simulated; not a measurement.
{"formula": "Sb2S3", "space_group": "Pnma", "property": "a dopant's or impurity's charge states, levels and formation energy", "of": {"defect": "interstitial Si"}, "series": ["Guests between the atoms in Sb2S3 (Pnma)", "Si between the atoms in different crystals"], "results": {"r²SCAN+rVV10": {"method": {"name": "r²SCAN+rVV10 supercell at one k-point, searched from several starting structures in PBEsol, corrected for its size, and set against HSE06's band edges, with the energies of the states that are stable or nearly so from a larger supercell of 120 atoms at four k-points", "program": "VASP 6.6.1 for the supercells and the alignment of the band edges, and our DFT code for the host's permittivities, gap in HSE06 and competing phases, with our own scripts for the search, the relaxations and the size correction", "known_error": "As it's run here, against 10 measured levels of interstitials (all in Si or Ge), this method was 0.08 eV off on average, or 7% of the gap (18% at worst), where guessing mid-gap is 27% off. Any that it didn't find in the gap (2) count as at its edge. That passed our mark. The tests of the method as it's run here weren't blind: the calculation, and our rules for which values count, were refined after results on those cases had been seen, though nothing was fitted to them. Formation energies were checked only for 8 interstitial 3d metals in Si, and were 0.43 eV (16%) from measured ones on average, and mostly too low.", "formation_energies": "They are VASP's, all lowered by 0.02 eV, which is our DFT code's difference from it on single points at a charge of +2, each with its own elements. That is because VASP's PAW files here are lighter."}, "values": {"host_band_gap_in_HSE06_eV": 1.83, "stable_charges": [4, 2, 0], "further_charges_may_be_stable": true, "transition_levels": [{"charges": "+4/+2", "above_valence_band_eV": 0.83, "below_conduction_band_eV": 1.0}, {"charges": "+2/0", "above_valence_band_eV": 1.49, "below_conduction_band_eV": 0.34}], "formation_energy_with_fermi_level_at_valence_band_top_eV": {"+4": -2.52, "+3": -1.5, "+2": -0.86, "0": 2.12}, "formation_energy_with_fermi_level_in_mid_gap_eV": 0.96, "growth_for_these_energies": {"favours_the_defect": "most", "chemical_potentials_from_elements_at_0_K_eV": {"Si": -1.19}, "in_equilibrium_with": ["elemental Sb", "solid SiS₂ from the Materials Project"]}}, "bader_charges": {"method": "Bader's partition of r²SCAN+rVV10's density in our DFT code, on VASP's structures and spins, in units of e. They are usually much smaller than formal charges.", "by_the_cell's_charge": {"+4": {"guest": 2.71, "nearest_neighbours": [{"element": "S", "count": 4, "mean_charge": -1.13, "in_the_perfect_crystal": -0.85}]}, "+2": {"guest": 2.0, "nearest_neighbours": [{"element": "Sb", "count": 1, "mean_charge": 0.9, "in_the_perfect_crystal": 1.29}, {"element": "S", "count": 3, "mean_charge": -1.12, "in_the_perfect_crystal": -0.88}]}, "0": {"guest": 1.94, "nearest_neighbours": [{"element": "Sb", "count": 1, "mean_charge": 0.91, "in_the_perfect_crystal": 1.29}, {"element": "S", "count": 3, "mean_charge": -1.14, "in_the_perfect_crystal": -0.88}]}}}, "second_code": {"method": "Our DFT code repeated the stable states in r²SCAN+rVV10 as single points on VASP's structures and spins, with its own PAW files and its own energies of the elements. It then searched each for a lower electronic state, with the spin free and the atoms held. The structures, the band edges, any change in a larger supercell and any hydrogen-like estimate are taken from the first calculation, so those aren't checked.", "levels_above_valence_band": {"(+4/+2)": {"VASP_eV": 0.83, "dft_eV": 0.83, "difference_as_percent_of_the_gap": 0.1}, "(+2/0)": {"VASP_eV": 1.49, "dft_eV": 1.5, "difference_as_percent_of_the_gap": 0.6}}, "formation_energy_from_the_elements_in_mid_gap": {"VASP_eV": -0.21, "dft_eV": -0.23, "difference_as_percent": -9.0}, "search_by_charge": {"+4": "It found no state more than 0.05 eV lower.", "+2": "It found no state more than 0.05 eV lower.", "0": "It found no state more than 0.05 eV lower."}}}, "HSE06": {"method": {"name": "HSE06 supercell at one k-point, with the atoms relaxed from where r²SCAN+rVV10 left them after a search in PBEsol, and corrected for its size, with r²SCAN+rVV10's changes of energy in a larger supercell of 120 atoms at four k-points", "program": "Our DFT code, after the semilocal runs in VASP 6.6.1, with our own scripts for the search, the relaxations and the size correction", "known_error": "As it's run here, against 9 measured levels of interstitials (all in Si or Ge), this method was 0.13 eV off on average, or 12% of the gap (28% at worst), where guessing mid-gap is 26% off. Any that it didn't find in the gap (2) count as at its edge. That missed our pass mark, since it lacked over a fifth of the levels. It gave no value for 1 more. The tests of the method as it's run here weren't blind: the calculation, and our rules for which values count, were refined after results on those cases had been seen, though nothing was fitted to them."}, "values": {"host_band_gap_eV": 1.84, "stable_charges": [4, 2, 0], "further_charges_may_be_stable": true, "transition_levels": [{"charges": "+4/+2", "above_valence_band_eV": 0.84, "below_conduction_band_eV": 1.0}, {"charges": "+2/0", "above_valence_band_eV": 1.47, "below_conduction_band_eV": 0.37}]}}, "DD-RSH-CAM": {"method": {"name": "DD-RSH-CAM supercell at one k-point, with the atoms relaxed from where r²SCAN+rVV10 left them after a search in PBEsol, and corrected for its size, with r²SCAN+rVV10's changes of energy in a larger supercell of 120 atoms at four k-points", "program": "Our DFT code, after the semilocal runs in VASP 6.6.1, with our own scripts for the search, the relaxations and the size correction", "known_error": "As it's run here, against 9 measured levels of interstitials (all in Si or Ge), this method was 0.23 eV off on average, or 20% of the gap (54% at worst), and mostly too high, where guessing mid-gap is 26% off. Any that it didn't find in the gap (2) count as at its edge. That missed our pass mark, since it lacked over a fifth of the levels. It gave no value for 1 more. The tests of the method as it's run here weren't blind: the calculation, and our rules for which values count, were refined after results on those cases had been seen, though nothing was fitted to them."}, "values": {"host_band_gap_eV": 1.81, "stable_charges": [4, 2, 0], "further_charges_may_be_stable": true, "transition_levels": [{"charges": "+4/+2", "above_valence_band_eV": 0.84, "below_conduction_band_eV": 0.98}, {"charges": "+2/0", "above_valence_band_eV": 1.46, "below_conduction_band_eV": 0.35}]}}}, "formation_energy_from_the_elements_in_mid_gap": {"about": "The guest comes from its element at 0 K, and any atom that it replaces returns to its own, so no compound limits their chemical potentials. The Fermi level is in the middle of HSE06's gap, and each method has its own lowest charge there. The elements have r²SCAN's structures and magnetic orders in each method, but for weak moments and moves worth under 0.05 eV, and any change that r²SCAN found in a larger supercell is added in each. Unless it's noted otherwise, the r²SCAN and rev-vdW-DF2 values are VASP's, shifted by our DFT code's difference from it on single points in r²SCAN. The HSE06 value comes from the same code and supercells as its levels, with no dispersion forces. The rev-vdW-DF2 value comes from single points in VASP on r²SCAN's structures and spins, at each charge within 0.5 eV of the lowest in r²SCAN. HSE06's and rev-vdW-DF2's formation energies haven't been checked against measurements.", "r²SCAN+rVV10": {"program": "VASP, shifted towards our DFT code", "charge": 2, "energy_eV": -0.23}, "HSE06": {"program": "our DFT code", "charge": 2, "energy_eV": -0.15, "by_charge_with_fermi_level_at_valence_band_top_eV": {"+4": -3.67, "+2": -1.99, "0": 0.94}}, "rev-vdW-DF2": {"program": "VASP, shifted towards our DFT code", "charge": 2, "energy_eV": -0.16}, "agreement": {"on_the_sign": "they agree", "spread_eV": 0.08, "spread_as_percent_of_the_mean_size": 44}}, "explaining_quantities": {"about": "These are for the first supercell, and the charges that came out stable, except those whose energy is only an estimate. Each functional relaxes from the last one's structure, and stops once it's predicted to gain under 8 meV more (16 in r²SCAN, after its first step), so distances may be a few hundredths of an Å off its own minimum, or still the last one's. One k-point can split bonds that should be equal, by as much as 6% for a soft centre in a narrow gap, and so a splitting of that size doesn't show a real distortion. A guest's move off its site may be false too. Orbitals are Kohn–Sham ones at the supercell's one k-point, which misses the band edges, and count from that functional's own valence-band top with no correction for the cell's charge, so they aren't transition levels. The nearest atoms needn't all be bonded.", "host_band_edges_on_r²SCAN+rVV10's_structure_with_the_mean_potentials_aligned": {"r²SCAN+rVV10": {"valence_band_top_eV": 0.0, "conduction_band_bottom_eV": 1.45}, "HSE06": {"valence_band_top_eV": -0.23, "conduction_band_bottom_eV": 1.6}}, "host_static_permittivity_in_r²SCAN_principal_values": [11.1, 76.5, 126.2], "r²SCAN+rVV10": {"moments_and_shares": "within VASP's atomic spheres", "by_charge": {"+4": {"nearest_atoms_Å": {"S": [2.09, 2.14, 2.14, 2.14]}, "largest_move_of_a_host_atom_Å": 0.4, "the_cell's_moment_μB": 0, "highest_filled_orbital": {"eV": -0.05, "percent_on_the_guest": 0}, "lowest_empty_orbital": {"eV": 1.16, "percent_on_the_guest": 2}}, "+2": {"nearest_atoms_Å": {"S": [2.11, 2.16, 2.16], "Sb": [2.56]}, "largest_move_of_a_host_atom_Å": 1.66, "the_cell's_moment_μB": 0, "highest_filled_orbital": {"eV": -0.13, "percent_on_the_guest": 0}, "lowest_empty_orbital": {"eV": 1.6, "percent_on_the_guest": 1}}, "0": {"nearest_atoms_Å": {"S": [2.12, 2.17, 2.17], "Sb": [2.57]}, "largest_move_of_a_host_atom_Å": 1.7, "the_cell's_moment_μB": 0, "highest_filled_orbital": {"eV": 0.58, "percent_on_the_guest": 0}, "lowest_empty_orbital": {"eV": 1.56, "percent_on_the_guest": 0}}}}, "HSE06": {"moments_and_shares": "Hirshfeld's and Voronoi's, in our DFT code", "by_charge": {"+4": {"nearest_atoms_Å": {"S": [2.08, 2.13, 2.13, 2.14]}, "largest_move_of_a_host_atom_Å": 0.42, "the_cell's_moment_μB": 0, "highest_filled_orbital": {"eV": -0.08, "percent_on_the_guest": 0}, "lowest_empty_orbital": {"eV": 1.63, "percent_on_the_guest": 2}}, "+2": {"nearest_atoms_Å": {"S": [2.1, 2.16, 2.16], "Sb": [2.58]}, "largest_move_of_a_host_atom_Å": 1.7, "the_cell's_moment_μB": 0, "highest_filled_orbital": {"eV": -0.18, "percent_on_the_guest": 0}, "lowest_empty_orbital": {"eV": 2.03, "percent_on_the_guest": 1}}, "0": {"nearest_atoms_Å": {"S": [2.11, 2.17, 2.17], "Sb": [2.6]}, "largest_move_of_a_host_atom_Å": 1.76, "the_cell's_moment_μB": 0, "highest_filled_orbital": {"eV": 0.52, "percent_on_the_guest": 0}, "lowest_empty_orbital": {"eV": 1.99, "percent_on_the_guest": 1}}}}, "DD-RSH-CAM": {"moments_and_shares": "Hirshfeld's and Voronoi's, in our DFT code", "by_charge": {"+4": {"nearest_atoms_Å": {"S": [2.08, 2.13, 2.13, 2.14]}, "largest_move_of_a_host_atom_Å": 0.41, "the_cell's_moment_μB": 0, "highest_filled_orbital": {"eV": -0.09, "percent_on_the_guest": 0}, "lowest_empty_orbital": {"eV": 1.63, "percent_on_the_guest": 2}}, "+2": {"nearest_atoms_Å": {"S": [2.1, 2.16, 2.16], "Sb": [2.59]}, "largest_move_of_a_host_atom_Å": 1.7, "the_cell's_moment_μB": 0, "highest_filled_orbital": {"eV": -0.19, "percent_on_the_guest": 0}, "lowest_empty_orbital": {"eV": 2.01, "percent_on_the_guest": 1}}, "0": {"nearest_atoms_Å": {"S": [2.11, 2.17, 2.17], "Sb": [2.6]}, "largest_move_of_a_host_atom_Å": 1.76, "the_cell's_moment_μB": 0, "highest_filled_orbital": {"eV": 0.53, "percent_on_the_guest": 0}, "lowest_empty_orbital": {"eV": 1.97, "percent_on_the_guest": 1}}}}}, "structure": {"host": {"relaxed_in": "r²SCAN+rVV10", "relaxed_by": "our DFT code", "cell": {"a": 11.467, "b": 3.841, "c": 11.223}, "sites": [["Sb", "4c", 0.029, 0.25, 0.1735], ["Sb", "4c", 0.3524, 0.25, 0.9652], ["S", "4c", 0.0497, 0.25, 0.6223], ["S", "4c", 0.2047, 0.25, 0.3092], ["S", "4c", 0.3759, 0.25, 0.561]], "starting_structure": "a calculated one from the Materials Project"}, "defect_in_r²SCAN+rVV10": {"supercell_vectors_Å": [[0.0, 0.0, -11.223], [0.0, -11.467, 0.0], [-11.522, 0.0, 0.0]], "the_16_nearest_atoms_from_the_guest_by_charge_Å": {"+4": [["S", 0.0, 1.99, 0.63], ["S", -1.78, -0.47, -1.08], ["S", 0.03, -1.46, 1.56], ["S", 1.77, -0.47, -1.11], ["Sb", 2.02, -2.7, 0.21], ["Sb", -2.02, -2.71, 0.19], ["Sb", -1.98, 1.11, 2.77], ["Sb", 1.97, 1.12, 2.78], ["Sb", -0.01, -1.32, -3.36], ["Sb", 1.9, 3.17, -1.46], ["Sb", -1.95, 3.17, -1.48], ["S", -0.01, -3.46, -2.09], ["S", -3.85, -1.57, 1.5], ["S", 3.86, -1.56, 1.51], ["S", 0.0, 0.48, 4.47], ["S", 3.84, 2.25, 0.89]], "+2": [["S", 0.0, 1.53, -1.45], ["S", 1.77, 0.29, 1.21], ["S", -1.76, 0.31, 1.22], ["Sb", -0.02, -2.28, -1.17], ["Sb", -1.91, 2.74, 0.37], ["Sb", 1.99, 2.72, 0.34], ["S", -2.09, -1.55, -2.45], ["S", 2.07, -1.57, -2.46], ["Sb", 0.02, 1.26, 3.68], ["S", 0.02, 3.29, 2.1], ["S", 1.89, -3.4, 0.71], ["S", -1.93, -3.41, 0.71], ["Sb", 3.86, -0.84, -0.54], ["Sb", -3.89, -0.84, -0.52], ["Sb", 1.9, 0.62, -3.76], ["Sb", -1.92, 0.63, -3.79]], "0": [["S", 0.0, 1.55, -1.44], ["S", 1.76, 0.35, 1.22], ["S", -1.75, 0.35, 1.24], ["Sb", -0.02, -2.37, -0.99], ["Sb", -1.86, 2.8, 0.4], ["Sb", 2.01, 2.77, 0.36], ["S", 2.23, -1.5, -2.35], ["S", -2.24, -1.48, -2.36], ["S", 1.76, -3.21, 0.7], ["S", -1.83, -3.2, 0.71], ["Sb", 0.02, 1.28, 3.72], ["S", 0.02, 3.3, 2.16], ["Sb", -3.87, -0.76, -0.53], ["Sb", 3.87, -0.76, -0.53], ["Sb", 1.92, 0.6, -3.69], ["Sb", -1.95, 0.63, -3.71]]}}}, "notes": {"on all the methods": ["Charges from +4 to 0 were calculated, in a supercell of 60 atoms whose images lie 11.2 Å apart. There, at one mean-value k-point, away from Γ, VASP relaxed 153 defect structures with PBEsol, and then, with r²SCAN+rVV10, the best at each charge that the defect held. A relaxation stops, often at its first step in the second functional, once it is predicted to gain under 4 meV more in the first or 8 meV in the second (16 after its first step), and that gain is counted. One that runs out of steps may have up to 50 meV left. The size correction (after Kumagai and Oba) uses a static permittivity of 11 to 126 by axis. Of the structures in PBEsol, 96 began from random places, at charges of +4, +3, +2 and 0, and one of these came to no usable end. An earlier best structure at each such charge was also relaxed further in PBEsol, towards a tolerance of 0.2 meV. Where PBEsol left other forms near the best there, the lowest few were relaxed in r²SCAN+rVV10 too. Last, four in PBEsol began from the best structure of a nearby charge. That stage found no clearly lower state that is counted. Since the first supercell's size can decide between close structures, one more of them, at a charge of 0, was relaxed in r²SCAN+rVV10 in a larger one too. No clearly lower state came of that.", "No run was made at a negative charge, since the search stops where PBEsol shows no level of the defect's own for more electrons, so such a state isn't ruled out.", "Only its likeliest places and some random ones were calculated, so a lower one may have been missed.", "A guest that takes a host atom's site, and leaves that atom between the others, can count as this defect too, but the search often misses such forms. The values aren't compared with those of the two as separate defects, which may cost less.", "Only the nearest neighbours are listed, so longer bonds may be left out.", "Every value leaves out spin–orbit coupling, which in r²SCAN+rVV10 narrows the host's gap by 0.06 eV (4%).", "The host was relaxed with its symmetry kept. On a coarser k-mesh that both codes took, VASP's gap with the supercell's PAW files differs from our DFT code's in HSE06 by −0.042 eV (−2.3%), and in DD-RSH-CAM by −0.082 eV (−4.5%). The conduction-band bottom is set by our DFT code's gap, so depths below it from VASP's cells would change by as much against VASP's own.", "DD-RSH-CAM's share of exact exchange comes from the electronic permittivity in r²SCAN, and wasn't made self-consistent. Fitted to the screening in the random-phase approximation on r²SCAN's bands, its inverse range is 1.24 Å⁻¹.", "The search can still miss a lower structure. In 91 settled defects of a random sample, twelve further random starting structures at each charge that they held lowered the least energy at some Fermi level by over 0.1 eV in 11, in r²SCAN's first supercell. The median of those falls was 0.4 eV (17% of the gap), and the largest 1.9 eV. Counting unstable charges too, 27 of 424 states fell by over 0.1 eV. This record's search had one more round than was tested there, and how often that still misses a structure wasn't measured.", "To scale any error here, 0.1 eV is 5.5% of this crystal's gap in HSE06. The tests and other runs of ours that the methods' notes cite mostly used earlier builds of the programs."], "on r²SCAN+rVV10": ["Aligned by the mean electrostatic potential, HSE06's valence-band top lies 0.23 eV below r²SCAN+rVV10's, and its conduction-band bottom 0.15 eV above r²SCAN+rVV10's, whose gap is 1.45 eV with the supercell's settings. Unless it is said below, a deep level stays put while those edges move, so its depth changes by that edge's shift.", "With r²SCAN+rVV10, VASP also relaxed the states that are stable or nearly so in a larger supercell, of 120 atoms whose images lie 16.0 Å apart, and corrected them likewise. That changed their energies by +0.20 eV at +4, −0.02 eV at +3, +0.03 eV at +2 and +0.04 eV at 0. In that cell they and the perfect crystal were last relaxed with four k-points in place of one, which by itself changed their energies by up to 0.01 eV. The results include those changes, while the structures and the relaxation that follows a capture are the first cell's. Any other charge takes the change of the nearest one that was repeated. Counting from the valence-band top, the first cell alone gave (+4/+2) at 0.91 eV; (+2/0) at 1.49 eV.", "The level (+4/+2) takes more than one electron at once (negative U), and there the charge +3 lies 0.19 eV higher. The level (+2/0) takes more than one electron at once (negative U), and there the charge +1 lies 0.33 eV higher by a hydrogen-like estimate.", "At a charge of +2, it has 3 S at 2.11 to 2.16 Å and 1 Sb at 2.56 Å, and one Sb atom has moved 1.7 Å away from it. At a charge of +4, it has 4 S at 2.09 to 2.14 Å. At a charge of 0, it has 3 S at 2.12 to 2.17 Å and 1 Sb at 2.57 Å, and one Sb atom has moved 1.7 Å away from it.", "From its element at 0 K, whatever else that would form, it costs 1.19 eV less.", "The atoms then move, by 2.9 amu^½ Å in mass-weighted distance, and give 0.33 eV to phonons, so the emission peaks at 0.69 eV. Of that relaxation, 0.16 eV is the correction for the cell's size, mostly for the ions' polarisation beyond it. The motion and its forces are only those within the cell. By the forces that set off that motion, the phonons' mean energy is 21 meV, and so the Huang–Rhys factor is 16. That makes the band 0.19 eV wide at half its height in the cold, and 0.31 eV at 300 K. The two states' parabolas cross 0.37 eV up, which is the classical barrier to capture without light. Any error in HSE06's gap passes into these energies. That isn't among the levels above, since the state at a charge of +3 misses being stable by 0.19 eV where it comes nearest. In that state, with one unpaired electron and 50% of the atoms' spin on one Sb, it has 4 S at 2.10 to 2.14 Å. Stiff modes rule the phonons' mean energy, so the Huang–Rhys factor is a lower bound. In our tests of an earlier version of this method in GaN, emission peaks were 0.15 to 0.9 eV too low, or 4 to 26% of its gap.", "With the Fermi level less than 0.63 eV above the valence-band top its energy is below zero, so it would form until it had pushed the Fermi level back.", "The chemical potentials rest on energies at 0 K in r²SCAN+rVV10, by our DFT code, of the elements, the host and any competing phases, each relaxed within its symmetry and searched for lower magnetic states in small cells. Those phases were picked from lists of known and predicted crystals by earlier calculations and learned potentials' estimates, so one may have been missed. Unmeasured cells that seem to be only the host with a little of the guest weren't counted."], "on HSE06": ["Our DFT code then relaxed the perfect cell and four of the defect's structures in HSE06, on the same lattice but without dispersion forces. The perfect cell's atoms moved by up to 0.03 Å, which gained 0.14 eV, and the defect's structures were given the same moves beforehand. The valence-band top and the gap of 1.84 eV are HSE06's by our DFT code for the crystal's own cell, whose atoms were relaxed likewise, but on a k-mesh and with its symmetry kept. That widened the gap by 0.01 eV.", "At each structure's end our DFT code searched for a lower electronic state, with the net spin free. The atoms were held in that search, so it can miss a state that is lower only once they have moved. For the states that count it found none more than 0.03 eV lower.", "With r²SCAN+rVV10, VASP also relaxed the states that are stable or nearly so in a larger supercell, of 120 atoms whose images lie 16.0 Å apart, and corrected them likewise. That changed their energies by +0.20 eV at +4, −0.02 eV at +3, +0.03 eV at +2 and +0.04 eV at 0. In that cell they and the perfect crystal were last relaxed with four k-points in place of one, which by itself changed their energies by up to 0.01 eV. HSE06 wasn't run in that cell, and its energies at those charges are given the same changes. Any other charge takes the change of the nearest one that was repeated.", "As the Fermi level rises through the gap, the defect's charge goes from +4 to +2, then 0. (+4/+2) lies 0.84 eV above the valence-band top and 1.00 eV below the conduction-band bottom. It takes more than one electron at once (negative U), and there the charge +3 lies 0.21 eV higher. (+2/0) lies 1.47 eV above the valence-band top and 0.37 eV below the conduction-band bottom. It takes more than one electron at once (negative U), and there the charge +1 lies 0.36 eV higher by a hydrogen-like estimate. No negative state was found to be stable in the gap.", "Counting from the valence-band top, the study from r²SCAN+rVV10's energies, in HSE06's gap of 1.83 eV on r²SCAN's structure, has (+4/+2) at 0.83 eV; (+2/0) at 1.49 eV.", "At a charge of +2, it has 3 S at 2.10 to 2.16 Å, and one Sb atom has moved 1.7 Å away from it. At a charge of +4, it has 4 S at 2.08 to 2.14 Å. At a charge of 0, it has 3 S at 2.11 to 2.17 Å, and one Sb atom has moved 1.8 Å away from it.", "The defect's own relaxation in HSE06 gained 0.05 eV at +4, 0.05 eV at +3, 0.02 eV at +2 and 0.06 eV at 0.", "The following capture's numbers are only for information, and aren't settled, since one of its two states isn't counted as stable. At a charge of +3 the defect can capture a hole from the valence-band top, which frees 1.04 eV. The atoms then move, by 3.4 amu^½ Å in mass-weighted distance, and give 0.33 eV to phonons, so the emission peaks at 0.72 eV. Of that relaxation, 0.15 eV is the correction for the cell's size, mostly for the ions' polarisation beyond it. The motion and its forces are only those within the cell. By the forces that set off that motion, the phonons' mean energy is 21 meV, and so the Huang–Rhys factor is 15. That makes the band 0.20 eV wide at half its height in the cold, and 0.31 eV at 300 K. The two states' parabolas cross 0.40 eV up, which is the classical barrier to capture without light. Any error in HSE06's gap passes into these energies. This capture is at the level (+4/+3), 1.04 eV above the valence-band top and 0.79 eV below the conduction-band bottom. That isn't among the levels above, since the state at a charge of +3 misses being stable by 0.21 eV where it comes nearest. In that state, with one unpaired electron and 47% of the atoms' spin on one Sb, it has 4 S at 2.08 to 2.14 Å."], "on DD-RSH-CAM": ["Our DFT code then relaxed the perfect cell and four of the defect's structures in DD-RSH-CAM, on the same lattice but without dispersion forces. The perfect cell's atoms moved by up to 0.03 Å, which gained 0.10 eV, and the defect's structures were given the same moves beforehand. The valence-band top and the gap of 1.81 eV are DD-RSH-CAM's by our DFT code for the crystal's own cell, whose atoms were relaxed likewise, but on a k-mesh and with its symmetry kept. That widened the gap by 0.01 eV. DD-RSH-CAM's share of exact exchange falls from 100% at short range to 9% at long range, which is the inverse of the crystal's electronic permittivity, and is half way between at 0.4 Å.", "At each structure's end our DFT code searched for a lower electronic state, with the net spin free. The atoms were held in that search, so it can miss a state that is lower only once they have moved. For the states that count it found none more than 0.03 eV lower.", "With r²SCAN+rVV10, VASP also relaxed the states that are stable or nearly so in a larger supercell, of 120 atoms whose images lie 16.0 Å apart, and corrected them likewise. That changed their energies by +0.20 eV at +4, −0.02 eV at +3, +0.03 eV at +2 and +0.04 eV at 0. In that cell they and the perfect crystal were last relaxed with four k-points in place of one, which by itself changed their energies by up to 0.01 eV. DD-RSH-CAM wasn't run in that cell, and its energies at those charges are given the same changes. Any other charge takes the change of the nearest one that was repeated.", "As the Fermi level rises through the gap, the defect's charge goes from +4 to +2, then 0. (+4/+2) lies 0.84 eV above the valence-band top and 0.98 eV below the conduction-band bottom. It takes more than one electron at once (negative U), and there the charge +3 lies 0.20 eV higher. (+2/0) lies 1.46 eV above the valence-band top and 0.35 eV below the conduction-band bottom. It takes more than one electron at once (negative U), and there the charge +1 lies 0.34 eV higher by a hydrogen-like estimate. No negative state was found to be stable in the gap.", "Counting from the valence-band top, the study from r²SCAN+rVV10's energies, in HSE06's gap of 1.8 eV, has (+4/+2) at 0.83 eV; (+2/0) at 1.49 eV. That puts (+4/+2) 1.00 eV and (+2/0) 0.34 eV below HSE06's conduction-band bottom.", "At a charge of +2, it has 3 S at 2.10 to 2.16 Å, and one Sb atom has moved 1.7 Å away from it. At a charge of +4, it has 4 S at 2.08 to 2.14 Å. At a charge of 0, it has 3 S at 2.11 to 2.17 Å, and one Sb atom has moved 1.8 Å away from it.", "The defect's own relaxation in DD-RSH-CAM gained 0.04 eV at +4, 0.04 eV at +3, 0.02 eV at +2 and 0.05 eV at 0.", "The following capture's numbers are only for information, and aren't settled, since one of its two states isn't counted as stable. At a charge of +3 the defect can capture a hole from the valence-band top, which frees 1.04 eV. The atoms then move, by 3.3 amu^½ Å in mass-weighted distance, and give 0.31 eV to phonons, so the emission peaks at 0.73 eV. Of that relaxation, 0.15 eV is the correction for the cell's size, mostly for the ions' polarisation beyond it. The motion and its forces are only those within the cell. By the forces that set off that motion, the phonons' mean energy is 20 meV, and so the Huang–Rhys factor is 15. That makes the band 0.19 eV wide at half its height in the cold, and 0.30 eV at 300 K. The two states' parabolas cross 0.43 eV up, which is the classical barrier to capture without light. Any error in DD-RSH-CAM's gap passes into these energies. This capture is at the level (+4/+3), 1.04 eV above the valence-band top and 0.77 eV below the conduction-band bottom. That isn't among the levels above, since the state at a charge of +3 misses being stable by 0.20 eV where it comes nearest. In that state, with one unpaired electron and 45% of the atoms' spin on one Sb, it has 4 S at 2.08 to 2.14 Å."]}, "run_times": ["HSE06 single point, with a search for lower states, in our DFT code, 2 runs (60 to 61 atoms): 85 to 132 s each on 8 vCPUs (AMD EPYC).", "HSE06 relaxation, with a search for lower states, in our DFT code (60 atoms): 11 s on one H100.", "HSE06 band edges of the host in our DFT code, 2 runs (20 atoms): 21 to 49 s each on 16 vCPUs (AMD EPYC, Intel Xeon).", "HSE06 relaxation of the host's own cell in our DFT code (20 atoms): 162 s on 8 vCPUs (Intel Xeon).", "HSE06 relaxation, with a search for lower states, in our DFT code, 4 runs (61 atoms): 214 to 721 s each on 8 vCPUs (AMD EPYC, Intel Xeon).", "DD-RSH-CAM single point, with a search for lower states, in our DFT code, 2 runs (60 to 61 atoms): 118 to 189 s each on 8 vCPUs (AMD EPYC).", "DD-RSH-CAM relaxation, with a search for lower states, in our DFT code, 5 runs (60 to 61 atoms): 157 to 954 s each on 8 vCPUs (AMD EPYC, Intel Xeon).", "DD-RSH-CAM band edges of the host in our DFT code, 2 runs (20 atoms): 25 to 55 s each on 16 vCPUs (AMD EPYC, Intel Xeon).", "DD-RSH-CAM relaxation of the host's own cell in our DFT code (20 atoms): 129 s on 8 vCPUs (AMD EPYC).", "HSE06 single point of a reference in our DFT code (2 atoms): 7 s on 8 vCPUs (AMD EPYC).", "r²SCAN+rVV10 single point, with a search for lower states, in our DFT code, 4 runs (60 to 61 atoms): 40 to 120 s each on 8 vCPUs (AMD EPYC, Intel Xeon).", "r²SCAN+rVV10 single point of a reference in our DFT code (2 atoms): 7 s on 8 vCPUs (Intel Xeon)."]}